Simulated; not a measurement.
{"film": "amorphous SiO₂", "guest": "Mo", "charge": "0", "method": "Plane-wave PAW DFT in our DFT code, at Γ, in fixed periodic cells with one added atom of the guest. Many starts were proposed by a learned potential, and r²SCAN found every structure here, with a cutoff of 330 eV, coarse grids and a held total spin. Energies are single points at those structures, with a free spin and the program's search for lower electronic states, in r²SCAN, r²SCAN+rVV10 and PBEsol at 570 eV, and in HSE06 and DD-PBE0 at 510 eV. (The cutoffs are smooth, and the program's warnings quote their upper ends, 10% higher.) Another method may prefer another site, spin or path than r²SCAN's. DD-PBE0 is PBE0 with 1/ε∞ of exact exchange, here 0.47. A full shell with a wide gap was tested for a magnetic state only in r²SCAN. There is no spin–orbit coupling, and no thermal or zero-point term. A cell's highest filled and lowest empty Kohn–Sham levels are given where they lie at the guest, shifted for its images, which can put them outside the gap.", "cells": "The film is modelled by 6 periodic cells, with no surface, which were chosen from 12 for a low energy, a wide gap and few dangling bonds. First the learned potential PET-MAD-S 1.6 quenched them from the melt at a median rate of about 80 K/ps, with springs to keep hot anions from pairing. r²SCAN, in an earlier build of our DFT code, then aged each by keeping whichever of over 100 local disturbances lowered it, and r²SCAN+rVV10 relaxed it to zero stress. This record uses 4 of them.", "check_against_measurements": "This film and charge haven't been checked. In the method's main check, which it missed, singly charged ions' barriers in SiO₂ and As₂Se₃ were about a quarter too low. Six looser comparisons were from 56% too low to 31% too high, and four disputed or doubtful measurements were missed by factors of 2 to 9.", "known_errors": "Cells' barriers scatter by a median 21% of their mean. A missed chain leaves a barrier too high, and a missed site too low. Searched twice as hard from another seed, 11 barriers under 2.8 eV moved by a mean of 7% (37% at worst). Higher ones are usually too high: 11 moved by a mean of 12% (39% at worst), mostly downwards. The RPA, at r²SCAN's structures, differed from 113 full shells' barriers by a mean of 4%, and VASP's r²SCAN from 14 barriers by 1%. In cells four times as large, 9 barriers at charge +1 moved by a mean of 1.4%, and 3 other saddles weren't found again. Real films have rarer and deeper traps, and other defects, than a few small cells do.", "film_alone": {"atoms_in_a_cell": {"O": 72, "Si": 36}, "density_g_per_cm3": 2.24, "r²SCAN_permittivity_at_Γ_as_a_median_of_three_cells": {"static": 3.82, "optical": 2.14}, "gap_at_Γ_eV": {"r²SCAN": 6.39, "r²SCAN+rVV10": 6.27, "PBEsol": 5.66, "HSE06": 7.5, "DD-PBE0": 10.58}}, "definitions": "A cell's barrier is the highest top on the lowest chain of hops found that takes the guest from its lowest site to a site at least 10 Å away, and counts from the lowest site. The search, in r²SCAN, pulled the guest from the low sites in many directions, ran elastic bands between some of them, converged the saddles that mattered, and relaxed to both sides of each. The other methods were run only at the first site and r²SCAN's one or two highest tops, so they can miss their own highest. It's that atom's own barrier, with no field and no other defect. The charge is the whole cell's, and the barrier has no correction for its images. The film's strain energy is that of its atoms as they stand, with the guest taken away, over the untouched film. Its lasting change compares the last site with the first, each emptied and relaxed. Two of the film's atoms count as bonded up to 0.33 Å over their covalent radii's sum, unless both are Si, Ge, B or P and they share two or more N, O or C neighbours. A bond is listed as broken or made only if their distance also changes by over 0.5 Å, and a metal's contacts with metals, Si or Ge aren't listed.", "this_charge's_mean_energy_over_the_stablest_at_mid-gap_eV": {"r²SCAN": 0.39, "HSE06": 0.68}, "mean_barrier_eV": {"r²SCAN": 2.1, "r²SCAN+rVV10": 2.06, "PBEsol": 2.15, "HSE06": 2.23, "DD-PBE0": 2.34}, "methods_spread_percent_of_r²SCAN's": 13, "methods_agree_on_the_cells'_order": false, "rates": {"about": "log₁₀ of the rate a second of such a move, from each method's mean barrier, with an assumed prefactor of 10¹³ a second, no field, and the film and the charge unchanged. An error of 0.2 eV is 1.5 powers of ten at 400 °C.", "100 °C": {"r²SCAN": -15.4, "r²SCAN+rVV10": -14.8, "PBEsol": -16.0, "HSE06": -17.1, "DD-PBE0": -18.6, "r²SCAN's_slowest_and_fastest_cells": [-20.3, -11.7]}, "400 °C": {"r²SCAN": -2.7, "r²SCAN+rVV10": -2.4, "PBEsol": -3.1, "HSE06": -3.7, "DD-PBE0": -4.5, "r²SCAN's_slowest_and_fastest_cells": [-5.5, -0.7]}}, "by_cell": {"cell 1": {"search": "15 paths that a learned potential proposed, 625 pulls and 19 bands met 185 sites and 70 converged saddles, in 19,517 force calls, of which the last 3,321 gained little or nothing.", "barrier_eV": {"r²SCAN": 1.97, "r²SCAN+rVV10": 1.95, "PBEsol": 2.0, "HSE06": 2.08, "DD-PBE0": 2.24}, "r²SCAN": {"lowest_site": {"film's_bonds_changed": {"broken": {"Si–O": 1}}, "neighbours_Å": "O 1.97, O 2.33, Si 2.53, O 2.75", "guest's_Bader_charge_e": 0.99, "cell's_moment_μB": 4.0, "guest's_Hirshfeld_moment_μB": 3.54, "highest_filled_level": {"over_the_film's_valence_edge_eV": 3.39, "share_on_the_guest": 0.77}, "lowest_empty_level": {"over_the_film's_valence_edge_eV": 5.82, "share_on_the_guest": 0.71}, "film's_strain_energy_eV": 5.83, "atoms_within_3.6_Å_of_the_guest_xyz": "O 0.51 1.75 -0.74; O -0.85 -1.95 0.96; Si -2.11 1.08 0.86; O 2.35 -0.64 -1.28; Si -2.49 -1.62 1.08; Si 1.03 2.27 -2.14; O -2.79 -0.18 1.73; Si 0.12 -3.26 1.25; O -3.14 -1.63 -0.40; O -2.18 1.07 -2.63"}, "highest_top": {"distance_from_the_lowest_site_Å": 4.7, "film's_bonds_changed_since_then": {"made": {"Si–O": 1}}, "neighbours_Å": "O 2.16, O 2.33", "guest's_Bader_charge_e": 0.45, "cell's_moment_μB": 4.0, "guest's_Hirshfeld_moment_μB": 3.85, "highest_filled_level": {"over_the_film's_valence_edge_eV": 5.1, "share_on_the_guest": 0.45}, "film's_strain_energy_eV": 0.98, "atoms_within_3.6_Å_of_the_guest_xyz": "O -1.15 0.92 1.57; O 1.37 -0.38 -1.85; Si -2.50 -0.09 1.70; Si -0.11 1.83 2.44; Si 0.26 -0.82 -2.98; O -0.64 -2.00 -2.35; O 0.98 0.73 2.94; O 0.61 2.96 1.50; O -2.74 0.14 -2.05; O -3.49 0.22 0.46; Si 3.02 -0.60 -1.77"}, "hops": [{"top_eV": 1.78, "neighbours_at_the_top_Å": "O 2.39, Si 2.48, O 2.63, O 2.63", "next_site_eV": 0.98, "neighbours_there_Å": "O 1.98, Si 2.49, O 2.52", "guest_moves_Å": 2.5, "film's_largest_move_Å": 1.8, "lesser_sites_passed": 3}, {"top_eV": 1.92, "neighbours_at_the_top_Å": "O 2.18, O 2.36", "next_site_eV": 1.07, "neighbours_there_Å": "O 2.09, O 2.53, Si 2.54", "guest_moves_Å": 1.0, "film's_largest_move_Å": 1.7, "lesser_sites_passed": 1}, {"top_eV": 1.83, "neighbours_at_the_top_Å": "O 2.17, O 2.33", "next_site_eV": 0.54, "neighbours_there_Å": "O 1.96, Si 2.46, O 2.50, O 2.76", "guest_moves_Å": 1.7, "film's_largest_move_Å": 1.4}, {"top_eV": 1.97, "neighbours_at_the_top_Å": "O 2.16, O 2.33", "next_site_eV": 0.11, "neighbours_there_Å": "O 1.98, O 2.43, Si 2.47", "guest_moves_Å": 5.4, "film's_largest_move_Å": 2.3, "lesser_sites_passed": 5}, {"top_eV": 1.95, "neighbours_at_the_top_Å": "O 2.32, O 2.38, Si 2.60, O 2.62, O 2.67", "next_site_eV": 1.1, "neighbours_there_Å": "O 2.02, O 2.27, Si 2.42", "guest_moves_Å": 3.3, "film's_largest_move_Å": 1.5, "lesser_sites_passed": 2}, {"top_eV": 1.95, "top_is": "the highest point of a pull or a band, as no saddle converged", "neighbours_at_the_top_Å": "O 2.17, O 2.31, Si 2.54, O 2.79", "next_site_eV": 1.77, "neighbours_there_Å": "O 2.18, O 2.23, Si 2.58, O 2.71", "guest_moves_Å": 2.8, "film's_largest_move_Å": 1.0, "lesser_sites_passed": 3}], "film's_bonds_changed_at_the_end": {"made": {"Si–O": 1}}, "lasting_change_in_the_film_eV": 0.0}}, "cell 2": {"search": "6 paths that a learned potential proposed, 421 pulls and 20 bands met 151 sites and 44 converged saddles, in 13,869 force calls, of which the last 3,850 gained little or nothing.", "barrier_eV": {"r²SCAN": 2.47, "r²SCAN+rVV10": 2.43, "PBEsol": 2.33, "HSE06": 2.56, "DD-PBE0": 2.71}, "r²SCAN": {"lowest_site": {"film's_bonds_changed": {"broken": {"Si–O": 1}}, "neighbours_Å": "O 1.99, Si 2.52, O 2.53, O 2.71, O 2.77", "guest's_Bader_charge_e": 0.99, "cell's_moment_μB": 4.0, "guest's_Hirshfeld_moment_μB": 3.44, "highest_filled_level": {"over_the_film's_valence_edge_eV": 3.44, "share_on_the_guest": 0.73}, "lowest_empty_level": {"over_the_film's_valence_edge_eV": 5.86, "share_on_the_guest": 0.67}, "film's_strain_energy_eV": 5.48, "atoms_within_3.6_Å_of_the_guest_xyz": "O -0.66 -0.58 -1.78; Si -1.48 1.92 -0.69; O 1.14 0.01 2.26; O -0.98 -2.24 1.17; O 2.15 0.14 -1.74; O -0.86 1.64 2.75; O 1.55 -2.46 1.66; Si -0.95 -1.85 -2.67; O -2.87 1.30 -1.32; O -2.07 2.70 0.67; O 2.14 2.62 -0.79; Si 2.24 -1.23 2.44; Si 0.17 0.66 3.47; Si 2.28 1.73 -2.12"}, "highest_top": {"distance_from_the_lowest_site_Å": 5.1, "film's_bonds_changed_since_then": {"made": {"Si–O": 1}}, "neighbours_Å": "O 2.19, O 2.21", "guest's_Bader_charge_e": 0.7, "cell's_moment_μB": 4.0, "guest's_Hirshfeld_moment_μB": 4.12, "film's_strain_energy_eV": 1.1, "atoms_within_3.6_Å_of_the_guest_xyz": "O -0.11 2.15 0.41; O 0.49 -2.07 -0.61; O 2.09 -1.55 1.16; O 2.53 -0.71 -1.35; Si 2.19 -2.05 -0.43; Si 1.21 2.48 1.37; O -2.71 0.37 -1.63; O -2.01 -2.15 -1.29; Si -0.54 -2.71 -1.69; Si -0.98 3.02 -0.73; O 2.55 2.15 0.52; O -0.38 2.58 -2.17; Si 1.58 -1.76 2.70"}, "hops": [{"top_eV": 1.58, "neighbours_at_the_top_Å": "O 2.41, Si 2.48, O 2.51, O 2.54, O 2.68", "next_site_eV": 0.37, "neighbours_there_Å": "O 1.99, O 2.35, Si 2.45", "guest_moves_Å": 2.1, "film's_largest_move_Å": 1.0}, {"top_eV": 2.29, "neighbours_at_the_top_Å": "O 1.94, O 2.12, O 2.38", "next_site_eV": 1.79, "neighbours_there_Å": "O 1.98, O 2.13, O 2.30, O 2.60", "guest_moves_Å": 3.9, "film's_largest_move_Å": 1.0, "lesser_sites_passed": 3}, {"top_eV": 2.45, "neighbours_at_the_top_Å": "O 2.14, O 2.18, O 2.23", "next_site_eV": 2.18, "neighbours_there_Å": "O 2.21, O 2.21, O 2.45", "guest_moves_Å": 0.3, "film's_largest_move_Å": 0.8}, {"top_eV": 2.47, "neighbours_at_the_top_Å": "O 2.19, O 2.21", "next_site_eV": 1.29, "neighbours_there_Å": "O 2.01, O 2.40, Si 2.50", "guest_moves_Å": 0.4, "film's_largest_move_Å": 0.8}, {"top_eV": 2.27, "neighbours_at_the_top_Å": "O 2.17, O 2.37, Si 3.22", "next_site_eV": 1.33, "neighbours_there_Å": "O 1.98, Si 2.44, O 2.54", "guest_moves_Å": 2.9, "film's_largest_move_Å": 1.1, "lesser_sites_passed": 1}, {"top_eV": 2.25, "neighbours_at_the_top_Å": "O 2.35, Si 2.58, O 2.80", "next_site_eV": 1.22, "neighbours_there_Å": "O 2.00, O 2.35, Si 2.48", "guest_moves_Å": 3.6, "film's_largest_move_Å": 1.6, "lesser_sites_passed": 2}], "film's_bonds_changed_at_the_end": {"broken": {"Si–O": 1}, "made": {"Si–O": 1}}, "lasting_change_in_the_film_eV": 0.0}}, "cell 3": {"search": "6 paths that a learned potential proposed, 205 pulls and 13 bands met 98 sites and 18 converged saddles, in 7,985 force calls, of which the last 3,926 gained little or nothing.", "barrier_eV": {"r²SCAN": 1.83, "r²SCAN+rVV10": 1.8, "PBEsol": 2.07, "HSE06": 1.95, "DD-PBE0": 2.08}, "r²SCAN": {"lowest_site": {"film's_bonds_changed": {"broken": {"Si–O": 1}}, "neighbours_Å": "O 1.97, O 2.28, O 2.43, Si 2.51", "guest's_Bader_charge_e": 1.06, "cell's_moment_μB": 4.0, "guest's_Hirshfeld_moment_μB": 3.45, "highest_filled_level": {"over_the_film's_valence_edge_eV": 3.35, "share_on_the_guest": 0.73}, "lowest_empty_level": {"over_the_film's_valence_edge_eV": 5.83, "share_on_the_guest": 0.7}, "film's_strain_energy_eV": 6.01, "atoms_within_3.6_Å_of_the_guest_xyz": "O -0.27 -0.50 1.89; O -0.52 0.03 -2.22; O -1.40 -1.83 -0.79; Si 1.29 2.10 0.47; Si -1.75 -1.07 -2.23; Si 0.94 -1.11 2.71; O -0.09 3.02 0.74; O 0.78 -2.79 -1.73; Si -0.50 -3.23 -0.85; O 1.77 -2.22 1.87; O 2.02 2.78 -0.88; Si 0.20 0.89 -3.43"}, "highest_top": {"distance_from_the_lowest_site_Å": 7.4, "film's_bonds_changed_since_then": {"made": {"Si–O": 1}}, "neighbours_Å": "O 2.31, O 2.76, O 2.77", "guest's_Bader_charge_e": 0.43, "cell's_moment_μB": 6.0, "guest's_Hirshfeld_moment_μB": 4.98, "highest_filled_level": {"over_the_film's_valence_edge_eV": 5.69, "share_on_the_guest": 0.45}, "film's_strain_energy_eV": 0.3, "atoms_within_3.6_Å_of_the_guest_xyz": "O 1.70 -0.29 1.54; O -2.69 -0.61 -0.14; O -1.60 0.75 -2.12; O 2.91 -1.03 -0.60; O 0.35 1.49 2.78; Si 2.84 -1.35 0.98; Si -3.00 0.47 -1.34; Si 1.41 0.33 3.04"}, "hops": [{"top_eV": 1.57, "neighbours_at_the_top_Å": "O 2.35, O 2.46, Si 2.49, O 2.60", "next_site_eV": 0.41, "neighbours_there_Å": "O 1.95, Si 2.50", "guest_moves_Å": 2.4, "film's_largest_move_Å": 1.0}, {"top_eV": 1.65, "top_is": "the highest point of a pull or a band, as no saddle converged", "neighbours_at_the_top_Å": "O 2.14, O 2.38", "next_site_eV": 0.3, "neighbours_there_Å": "O 1.95, Si 2.52", "guest_moves_Å": 1.6, "film's_largest_move_Å": 2.0}, {"top_eV": 1.75, "neighbours_at_the_top_Å": "Si 2.39, O 2.54, O 2.61", "next_site_eV": 0.19, "neighbours_there_Å": "O 1.95, Si 2.52", "guest_moves_Å": 2.4, "film's_largest_move_Å": 1.2}, {"top_eV": 1.83, "neighbours_at_the_top_Å": "O 2.31, O 2.76, O 2.77", "next_site_eV": 0.8, "neighbours_there_Å": "O 1.96, O 2.41, Si 2.54, O 2.79", "guest_moves_Å": 5.3, "film's_largest_move_Å": 1.4, "lesser_sites_passed": 2}], "film's_bonds_changed_at_the_end": {"broken": {"Si–O": 1}, "made": {"Si–O": 1}}, "lasting_change_in_the_film_eV": 0.0}}, "cell 4": {"search": "14 paths that a learned potential proposed, 256 pulls and 15 bands met 148 sites and 48 converged saddles, in 13,759 force calls, of which the last 3,628 gained little or nothing.", "barrier_eV": {"r²SCAN": 2.15, "r²SCAN+rVV10": 2.06, "PBEsol": 2.2, "HSE06": 2.33, "DD-PBE0": 2.32}, "r²SCAN": {"lowest_site": {"film's_bonds_changed": {"broken": {"Si–O": 1}}, "neighbours_Å": "O 1.96, O 2.33, Si 2.44, O 2.45", "guest's_Bader_charge_e": 0.99, "cell's_moment_μB": 4.0, "guest's_Hirshfeld_moment_μB": 3.31, "highest_filled_level": {"over_the_film's_valence_edge_eV": 3.59, "share_on_the_guest": 0.73}, "lowest_empty_level": {"over_the_film's_valence_edge_eV": 5.89, "share_on_the_guest": 0.65}, "film's_strain_energy_eV": 5.76, "atoms_within_3.6_Å_of_the_guest_xyz": "O 0.96 1.49 -0.83; O -0.94 -0.83 1.96; Si 0.21 -1.16 -2.13; O 1.51 -0.07 1.93; Si 0.30 -0.39 2.95; O -2.29 1.49 -1.32; O -2.70 1.00 1.26; Si -2.56 -0.48 1.93; Si 0.68 2.66 -1.87; O 1.78 -1.69 -2.26; O 0.21 -0.21 -3.49; O -0.87 -2.35 -2.58"}, "highest_top": {"distance_from_the_lowest_site_Å": 3.3, "film's_bonds_changed_since_then": {"made": {"Si–O": 1}}, "neighbours_Å": "O 2.31, O 2.65", "guest's_Bader_charge_e": 0.48, "cell's_moment_μB": 6.0, "guest's_Hirshfeld_moment_μB": 4.8, "highest_filled_level": {"over_the_film's_valence_edge_eV": 5.53, "share_on_the_guest": 0.46}, "film's_strain_energy_eV": 0.71, "atoms_within_3.6_Å_of_the_guest_xyz": "O -2.18 -0.38 -0.68; O -0.85 -0.33 2.48; O 2.77 0.63 0.47; O 1.98 -1.55 1.57; O 1.25 2.06 -1.88; O -1.57 1.68 -2.11; Si 0.98 -2.87 1.36; O 0.47 -3.33 -0.13; Si -2.66 0.50 -2.01; Si -2.87 -1.78 -0.12; Si -0.25 2.65 -2.13; Si -1.49 -1.84 2.56; O -1.64 2.52 1.91; Si 3.16 -0.45 1.67"}, "hops": [{"top_eV": 2.03, "neighbours_at_the_top_Å": "Si 2.40, O 2.42, O 2.54, O 2.61", "next_site_eV": 0.57, "neighbours_there_Å": "O 2.04, O 2.35, Si 2.47", "guest_moves_Å": 2.6, "film's_largest_move_Å": 1.5, "lesser_sites_passed": 1}, {"top_eV": 2.15, "neighbours_at_the_top_Å": "O 2.31, O 2.65", "next_site_eV": 0.97, "neighbours_there_Å": "O 1.99, Si 2.49, O 2.54, O 2.73", "guest_moves_Å": 2.1, "film's_largest_move_Å": 1.1}, {"top_eV": 1.84, "neighbours_at_the_top_Å": "O 2.38, Si 2.56, O 2.73", "next_site_eV": 0.83, "neighbours_there_Å": "O 1.99, Si 2.45, O 2.56", "guest_moves_Å": 2.1, "film's_largest_move_Å": 1.1}, {"top_eV": 1.74, "neighbours_at_the_top_Å": "O 2.19, O 2.22, Si 2.55", "next_site_eV": 0.68, "neighbours_there_Å": "O 1.95, O 2.47, Si 2.48, O 2.49", "guest_moves_Å": 3.0, "film's_largest_move_Å": 1.4, "lesser_sites_passed": 1}, {"top_eV": 2.0, "neighbours_at_the_top_Å": "O 2.47, O 2.51", "next_site_eV": 1.71, "neighbours_there_Å": "O 2.39, O 2.55", "guest_moves_Å": 3.7, "film's_largest_move_Å": 0.8, "lesser_sites_passed": 3}, {"top_eV": 1.67, "neighbours_at_the_top_Å": "O 2.29, O 2.75", "next_site_eV": 0.54, "neighbours_there_Å": "O 2.03, O 2.39, Si 2.46, O 2.53", "guest_moves_Å": 2.8, "film's_largest_move_Å": 1.1, "lesser_sites_passed": 1}], "film's_bonds_changed_at_the_end": {"broken": {"Si–O": 1}, "made": {"Si–O": 1}}, "lasting_change_in_the_film_eV": 0.0}}}, "doubts": ["Some of these results are doubtful; see the notes after them."], "notes_on_the_results": {"doubts": ["At the highest top in cell 2, in r²SCAN, r²SCAN+rVV10, HSE06 and DD-PBE0, an electron lies in the film, away from the guest.", "At the highest top in cell 3, the state in r²SCAN, r²SCAN+rVV10, PBEsol, HSE06 and DD-PBE0 has a moment of about 6 μB, but the structure was found with 4.", "In cell 3 the single points put the barrier far from the search's own, so an electronic state probably differs.", "At the highest top in cell 4, in r²SCAN and r²SCAN+rVV10, much of the spin lies in the film, away from the guest.", "At the highest top in cell 4, the state in r²SCAN, r²SCAN+rVV10 and DD-PBE0 has a moment of about 6 μB, but the structure was found with 4.", "At the highest top in cell 4, the program questions the state or energy in r²SCAN, r²SCAN+rVV10, PBEsol and DD-PBE0 (changed_orbitals).", "At the highest top in cell 4, the program questions the state or energy in r²SCAN, r²SCAN+rVV10, PBEsol and DD-PBE0 (unconfirmed_state)."]}, "run_times": ["further relaxations at one charge, in r²SCAN at the searches' cutoff, in our DFT code, 2 runs (109 atoms): 141 to 188 s each on one H200.", "a stretch of the search for hops, in r²SCAN at the searches' cutoff, in our DFT code, 8 runs (109 atoms): 589 to 2,027 s each on one H200.", "searches for saddles and their ends with a learned potential, and not DFT, 8 runs (109 atoms): 513 to 733 s each on one shared H100.", "saddles from proposed paths, in r²SCAN at the searches' cutoff, in our DFT code, 4 runs (109 atoms): 222 to 669 s each on one H200.", "bands that could complete a lower chain, in r²SCAN at the searches' cutoff, in our DFT code, 4 runs (109 atoms): 84 to 136 s each on one H100.", "a stretch of the search for hops, in r²SCAN at the searches' cutoff, in our DFT code, 2 runs (109 atoms): 723 to 802 s each on one H100.", "single points in r²SCAN, with the search for lower states, in our DFT code, 12 runs (108 to 109 atoms): 127 to 921 s each on 8 vCPUs (AMD EPYC, AMD EPYC 9755, Intel Xeon 6975P-C).", "single points in r²SCAN, then r²SCAN+rVV10, then PBEsol, with the search for lower states, in our DFT code, 12 runs (109 atoms): 127 to 502 s each on 8 vCPUs (AMD EPYC, AMD EPYC 9755, Intel Xeon).", "single points in HSE06, then DD-PBE0, with the search for lower states, in our DFT code, 8 runs (109 atoms): 28 to 63 s each on one H200.", "single points in HSE06, then DD-PBE0, with the search for lower states, in our DFT code, 4 runs (109 atoms): 32 to 71 s each on one H100.", "relaxations of the film with the guest taken out, in r²SCAN at the searches' cutoff, in our DFT code, 4 runs (108 atoms): 174 to 278 s each on 4 vCPUs (AMD EPYC, AMD EPYC 9755).", "further relaxations at one charge, in r²SCAN at the searches' cutoff, in our DFT code, 2 runs (109 atoms): 189 to 212 s each on one H100."]}